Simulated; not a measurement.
{"formula": "YZr2Ag", "space_group": "P4mm", "property": "plasma frequency and Fermi velocity", "method": {"name": "r²SCAN", "program": "The DFT code and BoltzTraP2 26.3.1", "known_error": "In our tests on 28 metals, its plasma frequencies missed the measured ones by 13% in the median and were mostly too high, most of all in the magnets Fe and FeSn, at 1.7 and 2.6 times the measured."}, "notes": ["BoltzTraP2 interpolated the bands from 216 irreducible k-points. The sums over the Fermi surface are at 300 K, without spin–orbit coupling. The plasma frequency is Drude's, unscreened. All electrons are taken to have one mean free path λ, which isn't calculated. Correlations that make electrons heavier are left out.", "These are the figures of the magnetic order that is given, and can change much with that order."], "caution": "The crystal's structure or ground state is in some doubt; see the notes after the results.", "values": {"plasma_frequency_eV": 3.18, "rms_fermi_velocity_1e5_m_per_s": 3.56, "resistivity_times_mean_free_path_1e-16_ohm_m2": 18.7, "lowest_plasma_frequency_eV": 2.67, "highest_plasma_frequency_eV": 3.41, "resistivity_times_mean_free_path_along_best_axis_1e-16_ohm_m2": 15.7, "resistivity_times_mean_free_path_along_worst_axis_1e-16_ohm_m2": 30.1, "spin_polarisation_of_current_percent": -17}, "structure": {"cell": {"a": 3.332, "c": 8.532}, "sites": [["Y", "1a", 0, 0, 0], ["Zr", "1a", 0, 0, 0.4637], ["Zr", "1b", 0.5, 0.5, 0.7056], ["Ag", "1b", 0.5, 0.5, 0.2489]], "relaxed_in": "r²SCAN", "starting_structure": "a calculated one from the Alexandria database"}, "ground_state": {"method": "r²SCAN", "program": "dft", "energy_above_hull_meV_per_atom": 108, "magnetic_order": "ferromagnetic", "kind_of_order_is_decided_in_this_method": false}, "notes_on_the_results": {"notes": ["The plasma frequency is 3.41 eV in the ab plane and 2.67 along c, with a root mean square of 3.18.", "The resistivity times λ is 15.7 × 10⁻¹⁶ Ω m² in the ab plane and 30.1 along c, with a harmonic mean of 18.7.", "The mean plasma frequency is 2.04 eV for the majority spin and 2.44 eV for the minority spin, which add in squares. In these sums the two spins have 0.42 and 0.31 states per eV and atom, with root-mean-square velocities of 3.02 and 4.18 × 10⁵ m/s. With one relaxation time, the current's spin polarisation is 17%, in favour of the minority spin.", "The remaining notes are on the crystal's structure and ground state.", "The magnetic order is undecided, since the lowest states are too close to rank with confidence. DFT often gives a metal weak moments that the real one lacks, so this one's may not be real."]}, "run_times": {"this_property": ["r²SCAN single point with band energies, 3 runs (4 atoms, 2,312 k-points, spin-polarised): from 9 s (bands at 90 k-points) to 26 s (bands at 320 k-points) on 16 vCPUs, summing to 53 s.", "BoltzTraP2, band interpolation and Boltzmann transport, 2 runs (4 atoms, 9 bands): 4 s (90 irreducible k-points) and 7 s (216 irreducible k-points) on 4 vCPUs (Intel Xeon).", "Together these used 15 vCPU-minutes."]}}